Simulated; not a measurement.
{"material": "amorphous HfSiO₄", "defect": "interstitial F", "method": "These results are calculated by density functional theory, in the hybrid HSE06 unless a key names another functional. The film is modelled by 6 periodic cells, with no surface, which were chosen from 8 for a low energy, a wide gap and few dangling bonds. First the learned potential PET-MAD-S 1.6 quenched them from the melt at about 70 K/ps, with springs to keep hot anions from pairing. r²SCAN then aged each by keeping whichever of over 100 local disturbances lowered it, and r²SCAN+rVV10 relaxed it to zero stress. Plain r²SCAN then relaxed its atoms once more. Each site is a random hollow of a cell. The film only relaxes about the defect, and isn't melted or annealed with it, so an impurity that was there during growth may be bonded otherwise. The search can move the defect by a bond or more, and to another place at each charge. Our plane-wave PAW DFT code relaxed each charge at fixed volume and spin, first in r²SCAN (500 eV) from distorted starts and from the neighbouring charges' structures, and then in HSE06 (450 eV) from the best of those, at Γ. Spin–orbit coupling and zero-point motion are left out. Charged cells have Kumagai and Oba's correction, and vertical levels that of Gake et al., both in our own code, with the film's dielectric constants from perturbation theory in r²SCAN, at Γ in one to three of its cells.", "known_error": "In our tests, mostly on vacancies, H and main-group guests in oxides and nitrides, a site's thermodynamic level in HSE06 moved by 0.05 eV in VASP at the same structures (root mean square), by 0.2 in a cell four times as large, and by 0.2 with 60% more starts, which moved a mean of six sites by 0.1. Most hardly moved, and a few by 1 eV or more. Those starts moved HSE06's vertical levels by 0.4 eV, and formation energies in both HSE06 and r²SCAN by 0.2, apart from two sites in Si₃N₄. Where we compared them, HSE06's gaps of such cells lay from about 1.5 eV under measured ones (SiO₂ and AlN) to about 1 over (Nb₂O₅), so whether a level near an edge is in a real film's gap isn't settled.", "check_against_measurements": "In HSE06, eleven vertical levels in amorphous oxides were 0.9 eV from measured absorption, photoemission and detrapping energies (root mean square), which misses our bar of 0.6, though an absorption also has the attraction that these leave out. The error in a change was 1.2 eV, against 2.1 for predicting none. HSE06's thermodynamic levels in two silicate glasses failed against redox potentials in melts: under 80% of pairs were in order, and changes were worse than predicting none. A melt compensates each charge and these cells don't, and the errors follow the defect's charge, by about 1 eV for each unit.", "definitions": "A level is the Fermi level at which two relaxed charges are equal in energy, whatever barrier lies between them. A vertical level keeps the atoms of its first charge, and has no attraction between electron and hole. Each method's edges are its own highest filled and lowest empty levels of the same cell with nothing added. They can be tail states, and they and the film's own traps can lie on the miscoordinated atoms that a fast quench leaves. U is the level at which a charge gains an electron less that at which it loses one. It is given only at sites where every carrier is on or beside the defect, so its mean needn't be the difference of the mean levels. A carrier counts as spread if under about half of it lies in a sphere of 15 atoms' volume. So small a cell can't hold a shallow, hydrogen-like state. A state with no unpaired electron is spin-restricted. Each method has its own state of each charge, which is the lowest that it found, except that one with a spread carrier has to be 0.7 eV lower to count, and one with a carrier trapped elsewhere 0.5 eV. Charges that weren't tried can be lower, as the film itself can trap further carriers. A bond is any contact within 0.45 Å of the covalent radii's sum that no third atom bridges at over 80°. Formation energies have the Fermi level at the method's own valence edge, and exchange atoms with F₂ molecules. They leave out what the glass itself gained, where undoing the defect shows a gain. An atom's spin or share is that in its Voronoi cell.", "charges_tried": ["0", "−1"], "site": "5 of 6", "place_angstrom": [3.09, 4.04, 2.45], "the_host_cells_atoms_by_number_of_bonds_in_r2scan": {"Hf": {"5": 5, "6": 9, "7": 4}, "O": {"2": 40, "3": 29, "4": 3}, "Si": {"4": 18}}, "structure_before_relaxing_made_from_the_r2scan_host": {"lattice_angstrom": [[11.917, 0.089, -0.048], [0.1, 10.959, -0.023], [-0.044, -0.022, 11.707]], "positions_angstrom": {"Hf1": [8.77, 1.28, 11.3], "Hf2": [3.52, 7.93, 1.06], "Hf3": [5.63, 10.28, 0.23], "Hf4": [7.26, 10.35, 9.0], "Hf5": [11.68, 1.98, 4.82], "Hf6": [3.83, 9.63, 4.35], "Hf7": [6.43, 8.06, 6.2], "Hf8": [4.87, 8.41, 9.19], "Hf9": [7.52, 6.52, 8.94], "Hf10": [10.15, 3.34, 2.2], "Hf11": [7.11, 8.44, 2.9], "Hf12": [7.24, 3.29, 9.19], "Hf13": [11.33, 5.19, 5.19], "Hf14": [0.29, 3.2, 10.49], "Hf15": [1.76, 10.79, 9.39], "Hf16": [8.92, 8.49, 11.28], "Hf17": [0.06, 0.48, 0.44], "Hf18": [10.35, 4.05, 7.98], "O19": [3.36, 3.97, 8.41], "O20": [3.06, 6.53, 9.05], "O21": [10.43, 0.71, 10.25], "O22": [10.52, 1.32, 3.08], "O23": [12.01, 10.23, 8.63], "O24": [5.75, 6.94, 8.07], "O25": [9.33, 9.65, 9.22], "O26": [10.73, 4.71, 10.14], "O27": [1.11, 6.04, 4.98], "O28": [8.04, 8.33, 4.79], "O29": [8.25, 10.84, 2.82], "O30": [1.53, 7.56, 7.08], "O31": [10.36, 8.79, 5.96], "O32": [9.82, 6.41, 4.9], "O33": [5.85, 2.89, 10.71], "O34": [8.52, 4.91, 8.46], "O35": [10.9, 3.3, 6.06], "O36": [6.68, 6.6, 2.67], "O37": [0.69, 7.6, 9.62], "O38": [2.1, 0.93, 7.92], "O39": [6.04, 6.36, 5.38], "O40": [10.88, 8.17, 11.49], "O41": [10.05, 0.55, 7.5], "O42": [5.52, 9.01, 1.8], "O43": [1.62, 1.9, 5.44], "O44": [7.21, 8.32, 9.88], "O45": [6.12, 0.85, 1.35], "O46": [4.07, 4.96, 10.86], "O47": [11.17, 2.48, 0.46], "O48": [8.79, 6.39, 10.75], "O49": [5.72, 9.12, 4.58], "O50": [7.51, 0.25, 7.24], "O51": [1.34, 0.48, 1.91], "O52": [11.59, 3.72, 3.56], "O53": [8.39, 8.41, 1.4], "O54": [8.7, 1.75, 5.4], "O55": [8.72, 2.66, 7.79], "O56": [5.89, 9.38, 7.68], "O57": [8.45, 2.06, 1.49], "O58": [3.17, 10.62, 5.87], "O59": [5.26, 4.59, 3.55], "O60": [1.71, 7.49, 0.34], "O61": [3.64, 10.64, 0.53], "O62": [10.53, 9.63, 3.43], "O63": [11.61, 11.06, 5.31], "O64": [3.98, 2.03, 6.62], "O65": [7.8, 10.4, 11.31], "O66": [11.17, 5.58, 7.12], "O67": [5.84, 3.29, 7.88], "O68": [8.3, 7.44, 7.07], "O69": [1.64, 4.57, 10.28], "O70": [4.63, 8.21, 11.17], "O71": [11.74, 2.81, 8.69], "O72": [3.7, 0.37, 3.22], "O73": [0.91, 9.76, 11.18], "O74": [3.19, 7.84, 5.03], "O75": [5.96, 4.7, 0.99], "O76": [5.39, 10.35, 9.91], "O77": [4.39, 4.5, 6.05], "O78": [10.21, 10.81, 1.0], "O79": [7.63, 1.3, 9.68], "O80": [8.87, 3.71, 3.67], "O81": [2.84, 9.01, 8.9], "O82": [6.82, 2.05, 3.62], "O83": [2.78, 9.19, 2.49], "O84": [6.51, 5.19, 10.09], "O85": [8.66, 3.46, 10.85], "O86": [9.91, 4.9, 1.0], "O87": [6.94, 3.88, 5.46], "O88": [0.75, 8.63, 4.77], "O89": [1.23, 1.33, 10.74], "O90": [4.13, 6.35, 1.94], "Si91": [8.7, 1.27, 6.96], "Si92": [7.29, 1.24, 2.34], "Si93": [7.84, 2.89, 4.58], "Si94": [0.51, 8.15, 11.15], "Si95": [2.66, 1.13, 6.41], "Si96": [5.55, 4.38, 11.16], "Si97": [5.65, 4.84, 5.11], "Si98": [10.5, 10.73, 8.84], "Si99": [9.23, 7.66, 5.71], "Si100": [9.9, 10.86, 2.62], "Si101": [9.46, 4.92, 11.15], "Si102": [11.31, 9.56, 4.89], "Si103": [1.93, 7.63, 8.61], "Si104": [4.38, 3.44, 7.26], "Si105": [5.5, 5.56, 2.29], "Si106": [2.92, 10.8, 1.99], "Si107": [3.04, 4.97, 9.63], "Si108": [1.69, 7.47, 5.45], "F109": [3.09, 4.04, 2.45]}}, "gap_in_hse06_ev": 5.92, "gap_in_r2scan_ev": 4.71, "levels": [{"charges": "0/−1", "above_valence_edge_in_hse06_ev": 1.17, "below_conduction_edge_in_hse06_ev": 4.75, "above_valence_edge_in_r2scan_ev": 0.45, "notes_on_hse06": ["Here a carrier lies mainly on the film's atoms beyond the defect's first neighbours at charge 0, in a trap that the film has anyway or that the defect made."]}], "states_in_hse06": [{"charge": "0", "unpaired_electrons": 1, "carriers": "some trapped elsewhere in the film", "lowest_of_the_charges_tried_at_fermi_levels": "below 1.17 eV", "formation_energy_in_hse06_ev": -1.18, "formation_energy_in_r2scan_ev": -1.47, "bonds_of_the_added_F": "Si at 1.58 Å", "atoms_with_most_spin": [{"atom": "O83", "spin": 0.7, "from_the_added_atom_angstrom": 4.2, "bonds": "Hf at 2.05, Hf at 2.07 Å"}, {"atom": "O72", "spin": 0.29, "from_the_added_atom_angstrom": 2.6, "bonds": "Si at 1.60, Hf at 2.04 Å"}], "unpaired_electrons_tried_in_either_method": [1], "starts": {"HSE06": 2, "r²SCAN": 24}, "largest_force_ev_per_angstrom": 0.017, "relaxed_positions_of_atoms_that_moved_over_0.15_angstrom": {"Hf2": [3.55, 8.07, 1.08], "O72": [3.69, 0.16, 3.14], "O74": [3.19, 7.82, 5.2], "O83": [2.81, 9.08, 2.73], "Si106": [3.12, 11.55, 1.72], "F109": [3.42, 2.08, 1.39]}}, {"charge": "−1", "unpaired_electrons": 0, "lowest_of_the_charges_tried_at_fermi_levels": "above 1.17 eV", "formation_energy_in_hse06_ev": -0.01, "formation_energy_in_r2scan_ev": -1.02, "correction_included_in_hse06_ev": 0.11, "bonds_of_the_added_F": "Si at 1.59 Å", "unpaired_electrons_tried_in_either_method": [0], "starts": {"HSE06": 1, "r²SCAN": 12}, "largest_force_ev_per_angstrom": 0.011, "relaxed_positions_of_atoms_that_moved_over_0.15_angstrom": {"Hf2": [3.39, 7.86, 1.14], "Hf6": [3.76, 9.63, 4.18], "O51": [1.42, 0.72, 1.91], "O58": [3.06, 10.66, 5.71], "O60": [1.59, 7.4, 0.41], "O61": [3.7, 11.06, 0.51], "O70": [4.44, 8.4, 11.21], "O74": [3.23, 7.89, 5.21], "O83": [2.81, 8.93, 2.6], "Si106": [3.15, 11.86, 1.83], "F109": [3.26, 2.45, 1.57]}}]}